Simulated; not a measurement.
{"formula": "Sc4Bi2AsSe", "space_group": "P2/m", "property": "electric field gradients and quadrupole couplings", "method": {"name": "r²SCAN", "program": "dft", "known_error": "In our tests on 74 crystals, 83 quadrupole couplings of various elements lay typically 10% from the measured ones, and within 25% four times in five, though small ones can be far off."}, "notes": ["The gradients are for atoms at rest. Vzz is the tensor's principal value of largest size. A coupling is the size of eQVzz/h, for the isotope's tabulated quadrupole moment Q (Stone, IAEA, INDC(NDS)-0833, 2021, and for Bi arXiv:2503.19488). A site's number counts its element's sites in the structure's order. The gradients are calculated with harder PAW data than usual, which can change the gradients at elements other than Bi by about a tenth.", "Spin–orbit coupling is left out, which can move the gradients at and beside Bi. In our tests it moved some heavy elements' by next to nothing, and Bi's in Bi₂Se₃ by over half."], "caution": "Some of these results are doubtful; see the notes after them.", "values": {"sites": {"Sc1": {"Vzz_1e21_V_per_m2": 1.21, "asymmetry": 0.06, "isotope": "45Sc", "quadrupole_coupling_size_MHz": 6.43, "highest_NQR_line_MHz": 1.38}, "Sc2": {"Vzz_1e21_V_per_m2": -1.33, "asymmetry": 0.06, "isotope": "45Sc", "quadrupole_coupling_size_MHz": 7.09, "highest_NQR_line_MHz": 1.52}, "Bi1": {"Vzz_1e21_V_per_m2": -4.65, "asymmetry": 0.01, "Vzz_axis": "at 40° to its shortest bond (to Sc)", "isotope": "209Bi", "quadrupole_coupling_size_MHz": 47.5, "highest_NQR_line_MHz": 7.91}, "Bi2": {"Vzz_1e21_V_per_m2": -4.31, "asymmetry": 0.03, "Vzz_axis": "at 48° to its shortest bond (to Sc)", "isotope": "209Bi", "quadrupole_coupling_size_MHz": 43.9, "highest_NQR_line_MHz": 7.32}, "As": {"Vzz_1e21_V_per_m2": -1.07, "asymmetry": 0.42, "isotope": "75As", "quadrupole_coupling_size_MHz": 8.03, "highest_NQR_line_MHz": 4.13}, "Se": {"Vzz_1e21_V_per_m2": -2.67, "asymmetry": 0.4}}}, "structure": {"cell": {"a": 6.978, "b": 4.032, "c": 7.099, "beta": 109.06}, "sites": [["Sc", "2m", 0.2361, 0, 0.7242], ["Sc", "2n", 0.2515, 0.5, 0.2724], ["Bi", "1a", 0, 0, 0], ["Bi", "1e", 0.5, 0.5, 0], ["As", "1f", 0, 0.5, 0.5], ["Se", "1g", 0.5, 0, 0.5]], "relaxed_in": "r²SCAN", "starting_structure": "a calculated one from the Alexandria database"}, "ground_state": {"method": "r²SCAN", "program": "dft", "energy_above_hull_meV_per_atom": 52, "magnetic_order": "none"}, "notes_on_the_results": {"notes": ["By Löwdin's projections, Bi1's p orbital along the axis of Vzz holds 1.36 electrons, and the two across it 1.32 each on average; Bi2's p orbital along the axis of Vzz holds 1.38 electrons, and the two across it 1.33 each on average. These counts move charge from anions to cations, so they compare only between sites with like neighbours, and to about 0.03 electron. In our tests an imbalance of under 0.2 electron followed the gradient poorly.", "At Sc1, Sc2, As and Se, a coarser mesh of k-points may change the gradient by up to a quarter, or by 0.04 × 10²¹ V/m² where it is small."]}, "run_times": {"this_property": ["r²SCAN single point with electric field gradients, 2 runs (8 atoms, 800 eV cutoff): 58 s (1,008 k-points) and 95 s (2,000 k-points) on 16 vCPUs (AMD EPYC).", "r²SCAN single point (8 atoms, 432 k-points): 19 s on 16 vCPUs (AMD EPYC).", "Together these used 46 vCPU-minutes."]}}